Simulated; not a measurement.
{"formula": "BaTiS4", "space_group": "C2/c", "property": "effective masses", "method": {"name": "r²SCAN+rVV10 without spin–orbit coupling or phonons, as the bare bands' conductivity masses, averaged over each edge's carriers at 300 K", "program": "The DFT code and BoltzTraP2 26.3.1"}, "notes": ["A carrier's mass is the harmonic mean over directions.", "The distance to the next band is the least at one k-point, among the states within 0.1 eV of the edge.", "Coordinates of k are in the reciprocal axes of the conventional cell.", "The remaining notes are on the crystal's structure and ground state.", "The gap in r²SCAN+rVV10 is typically 20 to 30% too narrow, by our tests."], "caution": "Some of these results are doubtful; see the notes after them.", "structure": {"cell": {"a": 6.986, "b": 16.708, "c": 5.671, "beta": 95.96}, "sites": [["Ba", "4e", 0, 0.1803, 0.25], ["Ti", "4e", 0, 0.4147, 0.25], ["S", "8f", 0.1266, 0.4421, 0.6695], ["S", "8f", 0.2503, 0.3345, 0.2163]], "relaxed_in": "r²SCAN+rVV10", "starting_structure": "a calculated one from the Alexandria database"}, "values": {"electron_mass_mₑ": 3.3, "electron_masses_by_direction_mₑ": {"at 10° from c": 1.8, "at 10° from the normal to the bc plane": 4.9, "along b": 6.5}, "electron_density_of_states_mass_mₑ": 6.1, "effective_density_of_conduction_states_at_300_K_per_cm3": 3.8e+20, "conduction_bottom_at": "near k = (0.44, 0, −0.33)", "distance_to_the_next_conduction_band_eV": 0.01, "hole_mass_mₑ": 1.3, "hole_masses_by_direction_mₑ": {"at 3° from a": 0.57, "at 3° from the normal to the ab plane": 3.4, "along b": 6.2}, "hole_density_of_states_mass_mₑ": 3.0, "effective_density_of_valence_states_at_300_K_per_cm3": 1.3e+20, "valence_top_at": "zone-boundary point k = (0, 1, 0)", "distance_to_the_next_valence_band_eV": 0.0}, "ground_state": {"method": "r²SCAN+rVV10", "program": "dft", "energy_above_hull_meV_per_atom": 128, "magnetic_order": "none"}, "notes_on_the_results": {"on_the_method": {"known_error": "We have no test on bands as narrow as its electrons', whose masses depend strongly on the functional, and whose real carriers often hop as small polarons, while in our tests the holes' masses of nine semiconductors were 13% off HSE06's."}}, "run_times": {"this_property": ["r²SCAN+rVV10 single point with band energies, 5 runs (12 atoms, 32 k-points): from 9 s (bands at 56 k-points) to 21 s (bands at 320 k-points) on 16 vCPUs (Intel Xeon), summing to 81 s.", "r²SCAN+rVV10 single point with band energies (12 atoms, 32 k-points, bands at 1 k-point): 11 s on 4 vCPUs (Intel Xeon).", "BoltzTraP2, band interpolation and Boltzmann transport (12 atoms, 6 bands, 562 irreducible k-points): 6 s on 4 vCPUs (AMD EPYC).", "Together these used 23 vCPU-minutes."]}}